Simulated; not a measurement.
{"formula": "ZrTaNb", "space_group": "I4mm", "property": "orbital make-up of the electronic states", "method": {"name": "r²SCAN, with Löwdin's projections of the states", "program": "our DFT code", "known_error": "In our tests on 61 crystals, our DFT code and VASP agreed within 0.05 eV on a centre and 1 point on a share nine times in ten, but another choice of orbitals often changes a share by 10 to 60% of itself, and typically moves a centre by 0.1 eV, or by 0.3 for an early metal's d and 0.7 for a metal's p."}, "notes": ["Our DFT code projects the states on free atoms' orbitals, made orthogonal by Löwdin's method, and our own script averages over energy, so counts and shares are approximate.", "A shell's centre is the mean energy of the middle 80% of its filled states, over all its element's atoms, and its marks are the means around their 10% and 90% points. Its count includes its share of the bonds, so a formally empty shell has one too.", "Energies are from the Fermi level, and states are counted down to −17 eV. A shell may have gaps between its marks, so its centre is a mean and needn't be a level. Weight in a distant band can pull a mark far out, and the centre too.", "Densities of states are of both spins, and are converged to about 5%, except beside narrow peaks and in dips. Those at the Fermi level are averaged over about 0.1 eV, so beside a steep edge they take in its tail.", "The rest of the states lies in shells that aren't named, such as most elements' outer s, or in no orbital, as between the atoms. Most metals' empty p shells aren't projected on, so their neighbours' counts and shares take in part of that weight.", "These states are calculated without spin–orbit coupling, which would split Ta 5d."], "values": {"filled_shells": {"Zr 4d": {"electrons_per_atom": 3.1, "centre_eV": -1.5, "lower_mark_eV": -3.2, "upper_mark_eV": -0.2}, "Ta 5d": {"electrons_per_atom": 4.0, "centre_eV": -1.55, "lower_mark_eV": -3.1, "upper_mark_eV": -0.3}, "Nb 4d": {"electrons_per_atom": 4.4, "centre_eV": -1.57, "lower_mark_eV": -3.2, "upper_mark_eV": -0.3}}, "states_at_the_fermi_level_per_eV_per_atom": 1.25, "mean_states_per_eV_per_atom_in_ranges_from_the_fermi_level": {"−1.5 to 0 eV": 1.54, "−0.3 to 0 eV": 1.47, "0 to 0.3 eV": 1.1, "0 to 1.5 eV": 0.79}, "shares_at_the_fermi_level_percent": {"Zr 4d": 32, "Nb 4d": 28, "Ta 5d": 28, "the rest": 12}, "states_at_the_fermi_level_per_eV_per_atom_of_its_element": {"Zr 4d": 1.2, "Ta 5d": 1.04, "Nb 4d": 1.05}}, "structure": {"cell": {"a": 3.383, "c": 10.345}, "sites": [["Zr", "2a", 0, 0, 0], ["Ta", "2a", 0, 0, 0.3157], ["Nb", "2a", 0, 0, 0.6798]], "relaxed_in": "r²SCAN", "starting_structure": "a calculated one from the Alexandria database"}, "ground_state": {"method": "r²SCAN", "program": "our DFT code", "energy_above_hull_meV_per_atom": 86, "magnetic_order": "none"}, "notes_on_the_results": {"notes": ["Within 1.5 eV of the Fermi level the density of states, per eV and atom and averaged over about 0.1 eV, is highest (2.03) at −1.25 eV. It stays above half of that from −1.48 to +0.58 eV. Within 1.5 eV of the Fermi level it is lowest (0.41) at +1.10 eV."]}, "run_times": {"this_property": ["Our DFT code, r²SCAN single point with density of states (3 atoms, 11×11×11 k-mesh, 20×20×20 k-mesh for the density of states): 27 s on 4 vCPUs (AMD EPYC)."]}}